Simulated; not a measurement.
{"fragment": "SiH3CH3", "formula": "SiCH6", "covered_by": "Br*, 10 in the cell, or 6.5 a nm²", "face": "NbSi₂(10-12)", "about": "Part of a network of reactions for the thermal atomic layer deposition of NbSi2 on itself. The slab was cut from the crystal at rev-vdW-DF2's lattice (a = 4.810, c = 6.607 Å), and is 7.6 Å thick, with its lowest 52% of atoms held and Si outermost. In rev-vdW-DF2 it had the lowest surface energy, by only 1 to 3%, of 24 endings of 6 low-index faces that aren't polar, each in its smallest cell, at chemical potentials midway between those of the film's equilibria with its two neighbouring solids. In rev-vdW-DF2's tests of this slab with Cl, CO and an adatom, a finer k-mesh than the energies' moved an energy of adsorption by up to 0.006 eV (0.5%), a wider cell (where the site was the same) by 0.01 eV (1.0%), and more held layers by 0.03 eV (2.5%), where the percentages are of those energies' mean size.", "method": "Plane-wave PAW DFT in our DFT code. rev-vdW-DF2 made the structures and vibrations, from starts that learned potentials proposed, and r²SCAN+rVV10, optB88-vdW and RPBE are single points on those structures. optB88-vdW is close kin to rev-vdW-DF2, so their agreement shows little. RPBE has no dispersion, so it binds large fragments too weakly, to the slab and to each other. A star marks what is adsorbed. Energies are electronic, with no zero-point energy unless they say so. PET-MAD ran with D3 dispersion. The slab is Nb27Si60, with its lowest 45 atoms held, in a cell of 1.53 nm² by 27.5 Å, with a dipole correction. Its k-mesh is 2×2 shifted for structures and 3×3 shifted for energies, which are extrapolated from a Gaussian smearing of 0.2 eV. Each energy had a search for lower electronic states. rev-vdW-DF2's also tested for a magnet, and the other methods have spin only where it found one. In a bond or a structure the slab's atoms are marked (s) and the layer's (l), and z is from the slab's highest atom under the layer alone. Atoms count as bonded within 1.22 times the sum of their covalent radii plus 0.1 Å, and hollows of different stacking aren't told apart. Wavenumbers are with the slab held still, so by the reduced mass the stretch of a bond to one of its atoms is too low, by up to about half where that atom is much the lighter. The layer is held still too, so the stretch of a heavy atom's bond to one of its light atoms can be several times too low. The layer's copies are spectators, and whatever the equation names is added to them. Every structure has that same count, which stay whole on the slab but are arranged anew, and its energy is taken against the layer alone, as its own search arranged it, which needn't be the lowest way. What is added can squeeze the spectators into the rest of a small cell, which can cost more than on a wide face at this coverage. Only a metal atom that is added, bare or in a complex, may bond to spectators, and not if one of its ligands is their like. Any other bond to one counts as another species, and so as another step. Whether such a layer would form, or last at a process's temperature, isn't tested here.", "the_layer_alone_in_rev-vdW-DF2": {"copies_by_their_bonds": {"Br to 1 Nb and 1 Si": 6, "Br to 1 Si": 3, "Br to 1 Nb and 2 Si": 1}, "it_rebuilds_the_face": "It moves atoms of the slab by up to about 1.2 Å."}, "known_errors": ["Against 9 binding energies of H, O and small molecules on Ru, Rh and Ir, derived from measurements, the mean absolute error was 0.33 eV (29% of the mean size) in rev-vdW-DF2, 0.49 (43%) in r²SCAN+rVV10, 0.33 (29%) in optB88-vdW and 0.29 (25%) in RPBE. In rev-vdW-DF2, all of them were too strong. RPBE's error is mostly that of NH₃ and two alkanes, which it binds too weakly or not at all. In rev-vdW-DF2, 7 differences between them of over 0.2 eV (0.61 on average) were 25% off, and 100% had the right sign. So rev-vdW-DF2 missed our pass mark (0.2 eV and 25%, with differences under 50% off and 85% right in sign). Trends between faces are barely tested. No measured case had a halogen, a precursor or a large ligand, or was on Mo or a compound.", "That check is of clean faces. Among spectators only two values were checked, water's binding among O on Ru and CO's barrier to burning among O on Rh (with 0.44 of a layer, against the measured 0.5), and the mean absolute error was 0.18 eV (20% of the mean size) in rev-vdW-DF2, 0.33 (37%) in r²SCAN+rVV10, 0.18 (21%) in optB88-vdW and 0.27 (30%) in RPBE. These are too few for a pass.", "A lower arrangement may exist. A fragment that is no step's reactant has seldom had such a start.", "Of 161 random states and tops on covered faces, a search twice as long from another seed found one lower by over 0.1 eV for 29 (18%), by 1.12 eV at most, and only a higher one for 25. It found one for 1 of the 2 that had none.", "In 14 random cases with no spin in the narrower cells, VASP's r²SCAN+rVV10 gave the saddles' heights over their two ends within 0.008 eV of this program's on average (1.0% of their mean size), and 0.04 eV at worst."], "search": "The learned potential PET-MAD relaxed 112 starts, and then 144 changes to the lowest. The starts brought the free molecule down onto the layer or into a hole in it, or took its poses from the clean face, so a lower form may lie behind a barrier. Some were set aside, as it broke up (5 starts). Another learned potential relaxed the lowest again. DFT relaxed 5 of the proposed structures.", "reaction": "SiH3CH3(g) → SiH3CH3*", "its_energy_eV": {"covered": {"rev-vdW-DF2": -0.28, "r²SCAN+rVV10": -0.29, "optB88-vdW": -0.37, "RPBE": 0.19, "range": "0.56 eV, 198% of their mean size (0.09 eV without RPBE)", "signs": "differ, but only by RPBE's"}, "clean": {"rev-vdW-DF2": -0.85, "r²SCAN+rVV10": -0.91, "optB88-vdW": -0.7, "RPBE": -0.1}}, "rise_from_the_clean_face_eV": {"rev-vdW-DF2": 0.57, "r²SCAN+rVV10": 0.62, "optB88-vdW": 0.33, "RPBE": 0.29, "range": "0.33 eV, 73% of their mean size (0.29 eV without RPBE)", "signs": "agree"}, "in_rev-vdW-DF2": {"bonded": "it lies clear of the slab", "bonded_on_the_clean_face": "Si to 2 Nb and 1 Si; H to 1 Nb (×2)", "bonds_to_the_slab_Å": "none, and the nearest contact is 3.83 Å", "own_bonds_Å": {"C1–H2": 1.1, "C1–H3": 1.1, "C1–H4": 1.1, "C1–Si5": 1.88, "Si5–H6": 1.49, "Si5–H7": 1.5, "Si5–H8": 1.49}, "bader_charge_e": -0.01, "bader_charges_e": {"C1": -0.71, "H2": 0.01, "H3": 0.01, "H4": 0.01, "Si5": 2.66, "H6": -0.67, "H7": -0.67, "H8": -0.67}, "work_function_eV": {"the_layer_alone": 4.99, "with_it": 5.0}, "wavenumbers_cm-1": "26 48 55 70 89 149 235 509 517 680 857 858 913 926 933 1237 1411 1413 2149 2154 2155 2945 3021 3024", "to_the_nearest_spectators_Å": ["H8–Br(l) 3.18", "H2–Br(l) 3.55", "Si5–Br(l) 3.88"], "structure_Å": "C1 0.00 0.00 4.09; H2 0.84 0.38 3.49; H3 -0.34 -0.95 3.65; H4 0.37 -0.21 5.10; Si5 -1.40 1.25 4.14; H6 -2.55 0.73 4.94; H7 -0.93 2.53 4.76; H8 -1.89 1.57 2.76; Br(l) -2.15 4.43 1.39; Br(l) 2.43 -1.64 1.03; Br(l) -3.15 -1.51 2.05"}, "notes": ["SiH3CH3* is bound differently on the clean face (Si to 2 Nb and 1 Si; H to 1 Nb (×2)), so the two faces' values are of unlike states."], "doubts": ["Some of these results are doubtful; see the notes after them."], "notes_on_the_results": {"doubts": ["SiH3CH3*, with the layer, moves an atom of the slab by about 1.21 Å, so it doesn't simply lie on the face as that was cut.", "In rev-vdW-DF2 1 of 5 starts of SiH3CH3* didn't stay as they were. The lowest of those became SiH2CH3* + H*, 0.99 eV above the given state, which may be short-lived."]}, "run_times": ["a search for a fragment's layers with the learned potential PET-MAD (109 atoms): 3,248 s on 16 vCPUs (AMD EPYC).", "anneals by molecular dynamics, and relaxations with a learned potential, and not DFT (97 atoms): 101 s on one shared H100.", "relaxations with a learned potential, and not DFT, 2 runs (97 to 105 atoms): 1 to 2 s each on one shared H100.", "rev-vdW-DF2 relaxation of a slab in our DFT code, 9 runs (97 to 105 atoms): 84 to 453 s each on 16 vCPUs (AMD EPYC, Intel Xeon).", "rev-vdW-DF2 single point on a slab in our DFT code, with a search for lower electronic states, 6 runs (97 to 105 atoms): 22 to 611 s each on 16 vCPUs (AMD EPYC, Intel Xeon).", "a search for a fragment's poses with the learned potential PET-MAD (95 atoms): 298 s on 16 vCPUs (Intel Xeon).", "a search for a fragment's poses among spectators with the learned potential PET-MAD (105 atoms): 1,272 s on 16 vCPUs (AMD EPYC).", "r²SCAN+rVV10 single point on a slab in our DFT code, with a search for lower electronic states, 4 runs (97 to 105 atoms): 157 to 257 s each on 16 vCPUs (AMD EPYC).", "optB88-vdW single point on a slab in our DFT code, with a search for lower electronic states, 4 runs (97 to 105 atoms): 45 to 114 s each on 16 vCPUs (AMD EPYC, Intel Xeon).", "RPBE single point on a slab in our DFT code, with a search for lower electronic states, 4 runs (97 to 105 atoms): 41 to 50 s each on 16 vCPUs (AMD EPYC).", "rev-vdW-DF2 force constants of an adsorbate by finite differences in our DFT code, 2 runs (105 atoms): 424 to 905 s each on 16 vCPUs (AMD EPYC, Intel Xeon).", "rev-vdW-DF2 relaxation with a molecule's height held in our DFT code, with the learned potential PET-MAD choosing the steps, 2 runs (105 atoms): 123 to 139 s each on 16 vCPUs (AMD EPYC, Intel Xeon)."]}